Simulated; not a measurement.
{"material": "P4₂/n Nb₃Si(100) on P4/mbm Hf₃Si₂(100)", "family": "joints between two conductors", "design": {"substrate": "Hf3Si2", "film": "Nb3Si", "fit": 1}, "method": "One abrupt interface between two stoichiometric slabs in vacuum, at 0 K, with the film strained to the substrate. Indices are on the axes of each space group's standard setting. Each crystal was relaxed beforehand in r²SCAN+rVV10 in VASP. The learned potential PET-MAD ranked its faces and endings, and with D3 chose the arrangement, and but for magnetic metals and some other magnets set the film's thinning and inner displacements and each slab's far face, which DFT holds as they are. r²SCAN+rVV10 in our DFT code (PAW, 480 eV, dipole correction) relaxed up to 6 Å on each side of the interface, and the same atoms of each slab alone, for up to three pairs of endings. The values are those of the pair with the highest work of separation less the cost of its two cuts, which is the potential's less what the bare slabs gain in DFT.", "check_against_measurements": {"summary": "The works were compared with published values for 30 pairs. The 6 pairs of solid elements, whose values rest on estimated surface energies, were 0.27 J/m² off (root mean square), but the 24 of a metal on a carbide, nitride or boride, mostly measured as liquid drops and then raised by 28% (the median by which the solid metals' calculated surface energies exceed their liquids' measured surface tensions), were 1.3 J/m² too high on average, and their differences hardly beat predicting none (1.15 against 1.26 J/m²). The work functions of 41 faces, nearly all of elements, were 0.31 eV off, and 0.11 eV too low on average. Works between other compounds, and the distance, are unchecked. About a fifth of the library was added after this comparison: most of its magnets, ordered alloys and semimetals, every crystal of over 24 atoms, and those with Pr, Nd or a noble gas.", "properties": {"work of separation": {"bar": "missed, with an error in a change of 1.18 J/m², against a bar of 0.45 and 1.44 for predicting no change", "least_change_taken_as_resolved": "1.45 J/m²"}, "contact potential": {"bar": "missed, with an error in a change of 0.41 eV, against a bar of 0.30 and 0.82 for predicting no change", "least_change_taken_as_resolved": "0.45 eV"}}}, "warnings": ["Only those faces of Nb₃Si that have small cells were tried, so it may have one of lower energy.", "Nothing tests how far the two crystals would react in time, or whether this interface could be grown. Other faces, endings or oxygen contents can give very different values."], "caution": "Some of these results are doubtful; see the notes after them.", "substrate": {"formula": "Hf3Si2", "space_group": "P4/mbm", "lattice_lengths_A": [6.986, 6.986, 3.644], "face": "(100)", "cells_in_the_ending": 1, "outer_planes_before_relaxing": "Hf, Si at 0.9 Å, Hf at 1.2 Å, Hf at 2.3 Å", "on_the_relaxed_bare_face": "each element's outermost atom lies at a depth of 0.0 Å for Hf and 0.7 Å for Si", "bare_work_function_eV": 3.46}, "film": {"formula": "Nb3Si", "space_group": "P4_2/n", "lattice_lengths_A": [10.206, 10.206, 5.192], "face": "(100)", "cells_in_the_ending": 1, "outer_planes_before_relaxing": "Nb₂, NbSi at 0.8 Å, NbSi at 1.2 Å, Nb₂ at 1.9 Å", "on_the_relaxed_bare_face": "each element's outermost atom lies at a depth of 0.0 Å for Nb and 0.2 Å for Si", "note": "The lattice lengths are the unstrained crystal's, and the bare levels the strained film's.", "bare_work_function_eV": 3.69}, "fit": "2 cells of Nb₃Si(100) on 4 of Hf₃Si₂(100), with [001] along [01-2], in 101.8 Å² and 176 atoms; the film is strained by +0.3% and −4.2% in the plane and +2.1% along its normal", "values": {"work_of_separation_J_per_m2": 4.03, "shortest_distance_across_A": 2.54, "contact_potential_eV": 0.24}, "standard_errors": {}, "definitions": {"work_of_separation_J_per_m2": "The energy to part the interface into two relaxed slabs, with the film still strained.", "shortest_distance_across_A": "The shortest distance between an atom of the substrate and one of the film.", "contact_potential_eV": "The film's work function less the substrate's, on the bare faces that join."}, "search": ["the learned potential PET-MAD, with D3's dispersion, relaxed 126 placings of 9 pairs of endings, and has a work of separation of 4.31 J/m² for this one", "Hf₃Si₂ ends, before relaxing and in one cell of its face, in Hf, Si at 0.9 Å, Hf at 1.2 Å, Hf at 2.3 Å", "Nb₃Si ends, before relaxing and in one cell of its face, in Nb₂, NbSi at 0.8 Å, NbSi at 1.2 Å, Nb₂ at 1.9 Å"], "other_endings": ["in the same DFT with Nb₃Si ending in Nb, Nb₂Si at 0.6 Å, Nb₂Si at 1.5 Å, Nb at 2.1 Å, which ranks 0.25 J/m² behind: contact potential +0.24 eV and work of separation 3.81 J/m², with a bare work function of 3.70 eV for Nb₃Si and Nb–Si nearest across (its joined cell's furthest atom, of Nb, moved 2.27 Å; less sure, for a rearranged joined cell)", "in the same DFT with Hf₃Si₂ ending in Hf, Si at 0.3 Å, Hf at 1.2 Å, Si at 2.1 Å, which ranks 0.54 J/m² behind: contact potential −0.22 eV and work of separation 3.63 J/m², with a bare work function of 3.92 eV for Hf₃Si₂ and Si–Si nearest across (its joined cell's furthest atom, of Nb, moved 1.84 Å; less sure, for a rearranged joined cell)"], "bonding": "shortest distance across 2.54 Å (Si–Si, the film's atom first); contacts within 1.17 times their covalent radii and 0.7 Å of both atoms' shortest: Si–Si 1.0 per nm² at 2.54 Å, Nb–Si 7.9 per nm² at 2.55–3.08 Å, Si–Hf 6.9 per nm² at 2.62–3.11 Å, Nb–Hf 18.7 per nm² at 2.68–3.40 Å", "structure": {"cell_A": [[7.289, 6.986, 0.0], [-7.289, 6.986, 0.0], [0.0, 0.0, 43.2]], "symbols": "Si Hf Hf Si Hf Si Hf Hf Si Hf Si Hf Hf Si Hf Si Hf Hf Si Hf Si Hf Hf Si Hf Si Hf Hf Si Hf Si Hf Hf Si Hf Si Hf Hf Si Hf Si Hf Hf Si Hf Si Hf Hf Si Hf Si Hf Hf Si Hf Si Hf Hf Si Hf Si Hf Hf Si Hf Si Hf Hf Si Hf Si Hf Hf Si Hf Si Hf Hf Si Hf Nb Nb Si Nb Nb Si Nb Nb Nb Nb Si Nb Nb Si Nb Nb Nb Nb Si Nb Nb Si Nb Nb Nb Nb Si Nb Nb Si Nb Nb Nb Nb Si Nb Nb Si Nb Nb Nb Nb Si Nb Nb Si Nb Nb Nb Nb Si Nb Nb Si Nb Nb Nb Nb Si Nb Nb Si Nb Nb Nb Nb Si Nb Nb Si Nb Nb Nb Nb Si Nb Nb Si Nb Nb Nb Nb Si Nb Nb Si Nb Nb Nb Nb Si Nb Nb Si Nb Nb", "substrate_atoms": 80, "positions_from_the_learned_potential_A": [[-3.64, 9.71, 7.16], [-1.82, 11.58, 7.57], [-1.82, 8.23, 8.48], [3.64, 6.12, 8.81], [3.64, 3.49, 9.76], [-3.64, 7.85, 10.56], [5.47, 5.78, 10.92], [-1.82, 9.25, 12.0], [3.64, 4.36, 12.34], [-3.64, 6.99, 13.2], [-3.64, 9.62, 14.07], [-1.82, 11.69, 14.41], [-1.85, 8.2, 15.47], [3.66, 6.12, 15.78], [3.61, 3.47, 16.71], [-3.68, 7.82, 17.57], [5.46, 5.74, 17.87], [-1.85, 9.3, 18.89], [3.63, 4.29, 19.34], [-3.47, 6.97, 20.16], [0.0, 2.73, 7.16], [1.82, 4.6, 7.57], [-5.47, 8.23, 8.48], [-0.0, 6.12, 8.81], [-0.0, 3.49, 9.76], [0.0, 0.86, 10.56], [1.82, 5.78, 10.92], [1.82, 2.26, 12.0], [-0.0, 4.36, 12.34], [0.0, 0.0, 13.2], [-0.0, 2.63, 14.07], [1.82, 4.7, 14.41], [-5.48, 8.19, 15.5], [-0.01, 6.12, 15.79], [0.04, 3.47, 16.72], [0.0, 0.87, 17.62], [1.81, 5.73, 17.78], [1.83, 2.19, 19.21], [0.08, 4.25, 19.42], [7.04, 6.97, 20.3], [0.0, 9.71, 7.16], [1.82, 11.58, 7.57], [1.82, 8.23, 8.48], [-0.0, 13.11, 8.81], [-0.0, 10.48, 9.76], [0.0, 7.85, 10.56], [-5.47, 5.78, 10.92], [1.82, 9.25, 12.0], [-0.0, 11.34, 12.34], [0.0, 6.99, 13.2], [0.0, 9.62, 14.07], [1.82, 11.69, 14.41], [1.82, 8.2, 15.44], [0.0, 13.12, 15.84], [-0.03, 10.5, 16.68], [-0.02, 7.84, 17.48], [-5.5, 5.75, 17.93], [1.77, 9.36, 18.76], [-0.05, 11.32, 19.45], [0.21, 7.0, 20.11], [3.65, 9.71, 7.16], [-1.82, 4.6, 7.57], [5.47, 8.23, 8.48], [-3.64, 6.12, 8.81], [3.64, 10.48, 9.76], [3.64, 7.85, 10.56], [-1.82, 5.78, 10.92], [-1.82, 2.26, 12.0], [-3.64, 4.36, 12.34], [3.64, 6.99, 13.2], [3.64, 9.62, 14.07], [-1.82, 4.7, 14.41], [5.5, 8.21, 15.47], [-3.65, 6.12, 15.84], [-3.62, 3.51, 16.67], [3.66, 7.87, 17.44], [-1.76, 5.74, 17.88], [-1.85, 2.31, 19.0], [-3.6, 4.33, 19.29], [3.57, 6.88, 19.86], [-1.12, 7.05, 36.04], [-1.95, 2.66, 35.34], [-2.89, 5.25, 35.68], [-3.98, 8.06, 35.26], [-1.66, 9.28, 34.62], [0.65, 2.02, 34.89], [-0.52, 4.76, 34.47], [2.51, 3.7, 34.08], [-2.66, 6.72, 33.42], [0.4, 7.32, 33.39], [-3.34, 9.09, 32.73], [-5.58, 7.8, 32.69], [-0.33, 2.81, 32.47], [1.02, 5.0, 32.35], [-0.98, 8.57, 31.62], [-1.43, 5.53, 31.5], [2.7, 3.6, 31.04], [-3.6, 7.69, 30.55], [1.0, 1.76, 30.38], [1.19, 6.57, 30.31], [0.28, 4.12, 29.54], [-3.18, 5.44, 29.47], [-5.87, 6.49, 29.3], [-1.25, 7.11, 28.84], [-0.69, 1.66, 28.34], [-4.86, 9.14, 28.22], [0.52, 5.75, 27.6], [-1.78, 4.44, 27.44], [-3.94, 6.38, 27.19], [-2.53, 8.58, 27.06], [1.06, 3.5, 26.38], [-6.76, 7.49, 26.36], [-1.06, 6.91, 25.83], [-1.63, 2.52, 25.42], [-2.82, 5.13, 25.13], [-4.2, 8.41, 25.13], [-1.76, 9.45, 24.24], [0.68, 2.07, 24.22], [-0.47, 4.64, 24.08], [2.53, 3.68, 23.37], [-2.64, 6.82, 23.06], [0.22, 7.2, 23.07], [-3.24, 9.25, 21.7], [-5.44, 7.77, 22.23], [-0.19, 2.68, 21.8], [0.91, 4.96, 21.74], [-0.57, 9.39, 21.38], [-1.75, 4.91, 21.2], [2.52, 10.54, 36.04], [1.7, 6.15, 35.34], [0.75, 8.74, 35.68], [-0.34, 11.55, 35.26], [-5.3, 5.79, 34.62], [4.3, 5.51, 34.89], [3.12, 8.25, 34.47], [6.16, 7.19, 34.08], [0.98, 10.21, 33.42], [-3.24, 3.82, 33.39], [0.3, 12.58, 32.73], [-1.93, 11.29, 32.69], [3.32, 6.3, 32.47], [4.67, 8.5, 32.35], [-4.62, 5.08, 31.62], [2.21, 9.02, 31.5], [6.34, 7.09, 31.04], [0.05, 11.19, 30.55], [4.65, 5.25, 30.38], [-2.45, 3.08, 30.31], [3.92, 7.61, 29.54], [0.46, 8.93, 29.47], [-2.22, 9.98, 29.3], [2.39, 10.6, 28.84], [2.95, 5.16, 28.34], [-1.21, 12.63, 28.22], [4.16, 9.25, 27.6], [1.86, 7.93, 27.44], [-0.3, 9.88, 27.19], [1.12, 12.07, 27.06], [4.66, 6.94, 26.42], [4.13, 3.96, 26.33], [2.63, 10.41, 25.85], [1.98, 5.95, 25.34], [0.76, 8.55, 25.22], [-0.6, 11.96, 25.18], [-5.25, 5.86, 24.36], [4.35, 5.41, 24.19], [3.13, 8.19, 24.24], [6.05, 7.39, 23.64], [0.94, 10.28, 23.4], [-3.19, 3.59, 23.09], [0.17, 12.64, 22.61], [-2.08, 11.66, 21.58], [2.92, 6.4, 22.33], [4.84, 8.39, 21.62], [2.06, 11.83, 21.2], [2.34, 9.01, 21.44]], "relaxed_positions_A": [[-3.64, 9.71, 7.16], [-1.82, 11.58, 7.57], [-1.82, 8.23, 8.48], [3.64, 6.12, 8.81], [3.64, 3.49, 9.76], [-3.64, 7.85, 10.56], [5.47, 5.78, 10.92], [-1.82, 9.25, 12.0], [3.64, 4.36, 12.34], [-3.64, 6.99, 13.2], [-3.64, 9.62, 14.07], [-1.82, 11.69, 14.41], [-1.84, 8.2, 15.49], [3.65, 6.12, 15.8], [3.64, 3.48, 16.7], [-3.68, 7.86, 17.61], [5.47, 5.78, 17.89], [-1.85, 9.32, 18.98], [3.64, 4.31, 19.29], [-3.48, 6.97, 20.19], [0.0, 2.73, 7.16], [1.82, 4.6, 7.57], [-5.47, 8.23, 8.48], [-0.0, 6.12, 8.81], [-0.0, 3.49, 9.76], [0.0, 0.86, 10.56], [1.82, 5.78, 10.92], [1.82, 2.26, 12.0], [0.0, 4.36, 12.34], [0.0, 0.0, 13.2], [0.0, 2.63, 14.07], [1.82, 4.7, 14.41], [-5.48, 8.2, 15.52], [-0.01, 6.12, 15.81], [0.01, 3.49, 16.74], [0.01, 0.89, 17.67], [1.8, 5.75, 17.82], [1.83, 2.24, 19.29], [0.01, 4.29, 19.42], [7.07, 6.98, 20.34], [0.0, 9.71, 7.16], [1.82, 11.58, 7.57], [1.82, 8.23, 8.48], [-0.0, 13.11, 8.81], [-0.0, 10.48, 9.76], [0.0, 7.85, 10.56], [-5.47, 5.78, 10.92], [1.82, 9.25, 12.0], [0.0, 11.34, 12.34], [0.0, 6.99, 13.2], [0.0, 9.62, 14.07], [1.82, 11.69, 14.41], [1.82, 8.2, 15.46], [0.0, 13.12, 15.86], [-0.02, 10.5, 16.7], [-0.03, 7.86, 17.54], [-5.49, 5.78, 17.94], [1.78, 9.38, 18.83], [-0.02, 11.36, 19.44], [0.14, 7.02, 20.19], [3.65, 9.71, 7.16], [-1.82, 4.6, 7.57], [5.47, 8.23, 8.48], [-3.64, 6.12, 8.81], [3.64, 10.48, 9.76], [3.64, 7.85, 10.56], [-1.82, 5.78, 10.92], [-1.82, 2.26, 12.0], [-3.64, 4.36, 12.34], [3.64, 6.99, 13.2], [3.64, 9.62, 14.07], [-1.82, 4.7, 14.41], [5.49, 8.21, 15.49], [-3.65, 6.13, 15.85], [-3.62, 3.51, 16.67], [3.65, 7.88, 17.48], [-1.78, 5.78, 17.9], [-1.87, 2.31, 19.07], [-3.6, 4.36, 19.26], [3.53, 6.88, 19.9], [-1.08, 6.98, 36.13], [-1.91, 2.6, 35.44], [-2.86, 5.19, 35.78], [-3.95, 7.99, 35.35], [-1.62, 9.22, 34.71], [0.69, 1.95, 34.99], [-0.48, 4.69, 34.56], [2.55, 3.63, 34.17], [-2.63, 6.66, 33.51], [0.44, 7.25, 33.48], [-3.31, 9.02, 32.82], [-5.54, 7.74, 32.79], [-0.29, 2.74, 32.56], [1.06, 4.94, 32.44], [-0.94, 8.51, 31.72], [-1.4, 5.46, 31.59], [2.74, 3.54, 31.13], [-3.56, 7.63, 30.65], [1.04, 1.7, 30.48], [1.23, 6.51, 30.4], [0.32, 4.05, 29.64], [-3.15, 5.37, 29.56], [-5.83, 6.42, 29.4], [-1.22, 7.04, 28.93], [-0.66, 1.6, 28.43], [-4.82, 9.07, 28.31], [0.56, 5.69, 27.69], [-1.75, 4.37, 27.53], [-3.9, 6.32, 27.29], [-2.49, 8.51, 27.16], [1.1, 3.41, 26.47], [-6.72, 7.41, 26.44], [-1.03, 6.83, 25.9], [-1.58, 2.44, 25.47], [-2.8, 5.06, 25.2], [-4.16, 8.32, 25.21], [-1.71, 9.4, 24.34], [0.74, 1.99, 24.3], [-0.43, 4.59, 24.16], [2.56, 3.6, 23.44], [-2.65, 6.72, 23.1], [0.2, 7.19, 23.13], [-3.19, 9.18, 21.79], [-5.45, 7.69, 22.28], [-0.24, 2.62, 21.96], [0.89, 4.89, 21.73], [-0.46, 9.64, 21.48], [-1.78, 4.91, 21.27], [2.56, 10.48, 36.13], [1.74, 6.09, 35.44], [0.79, 8.68, 35.78], [-0.3, 11.49, 35.35], [-5.27, 5.72, 34.71], [4.33, 5.44, 34.99], [3.16, 8.19, 34.56], [6.19, 7.12, 34.17], [1.02, 10.15, 33.51], [-3.21, 3.76, 33.48], [0.34, 12.52, 32.82], [-1.9, 11.23, 32.79], [3.36, 6.24, 32.56], [4.7, 8.43, 32.44], [-4.59, 5.02, 31.72], [2.25, 8.96, 31.59], [6.38, 7.03, 31.13], [0.08, 11.12, 30.65], [4.69, 5.19, 30.48], [-2.42, 3.01, 30.4], [3.96, 7.55, 29.64], [0.5, 8.87, 29.56], [-2.19, 9.92, 29.4], [2.43, 10.54, 28.93], [2.99, 5.09, 28.43], [-1.18, 12.56, 28.31], [4.2, 9.18, 27.69], [1.9, 7.87, 27.53], [-0.26, 9.81, 27.29], [1.16, 12.01, 27.16], [4.71, 6.87, 26.49], [4.17, 3.9, 26.41], [2.67, 10.36, 25.94], [2.02, 5.87, 25.43], [0.8, 8.46, 25.31], [-0.56, 11.89, 25.27], [-5.24, 5.81, 24.38], [4.38, 5.34, 24.25], [3.19, 8.12, 24.35], [6.13, 7.27, 23.69], [1.09, 10.21, 23.55], [-3.14, 3.49, 23.16], [0.12, 12.42, 22.58], [-2.27, 11.71, 21.53], [2.85, 6.35, 22.44], [4.85, 8.27, 21.69], [2.19, 11.76, 21.28], [2.35, 8.95, 21.53]], "largest_force_eV_per_A": 0.028}, "notes_on_the_results": {"warnings": ["The joined cell has rearranged, moving an atom of Nb in Nb₃Si by 1.3 Å, and another search could end elsewhere."]}, "run_times": ["structure search with the learned potential PET-MAD and D3 (176 atoms): 1,033 s on 16 vCPUs (AMD EPYC).", "r²SCAN+rVV10 relaxation of a slab in our DFT code, 7 runs (80 to 176 atoms): 97 to 977 s each on 16 vCPUs (AMD EPYC, Intel Xeon).", "r²SCAN+rVV10 single point of a slab in our DFT code, 3 runs (176 atoms): 408 to 485 s each on 60 vCPUs (Intel Xeon).", "r²SCAN+rVV10 single point of a slab in our DFT code, 4 runs (80 to 96 atoms): 71 to 318 s each on 16 vCPUs (AMD EPYC, Intel Xeon)."]}